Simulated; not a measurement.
{"formula": "Ca2AlGe2", "space_group": "P4/mbm", "property": "electric field gradients and quadrupole couplings", "method": {"name": "r²SCAN", "program": "dft", "known_error": "In our tests on 74 crystals, 83 quadrupole couplings of various elements lay typically 10% from the measured ones, and within 25% four times in five, though small ones can be far off."}, "notes": ["The gradients are for atoms at rest. Vzz is the tensor's principal value of largest size. A coupling is the size of eQVzz/h, for the isotope's tabulated quadrupole moment Q (Stone, IAEA, INDC(NDS)-0833, 2021)."], "caution": "Some of these results are doubtful; see the notes after them.", "values": {"sites": {"Ca": {"Vzz_1e21_V_per_m2": 1.03, "asymmetry": 0.15, "isotope": "43Ca", "quadrupole_coupling_size_MHz": 1.02, "highest_NQR_line_MHz": 0.218}, "Al": {"Vzz_1e21_V_per_m2": -0.67, "asymmetry": 0.0, "Vzz_axis": "along c", "isotope": "27Al", "quadrupole_coupling_size_MHz": 2.39, "highest_NQR_line_MHz": 0.717}, "Ge": {"Vzz_1e21_V_per_m2": -13.3, "asymmetry": 0.16, "isotope": "73Ge", "quadrupole_coupling_size_MHz": 62.8, "highest_NQR_line_MHz": 10.4}}}, "structure": {"cell": {"a": 6.985, "c": 4.573}, "sites": [["Ca", "4g", 0.174, 0.674, 0], ["Al", "2b", 0, 0, 0.5], ["Ge", "4h", 0.3717, 0.8717, 0.5]], "relaxed_in": "r²SCAN", "starting_structure": "a calculated one from the Alexandria database"}, "ground_state": {"method": "r²SCAN", "program": "dft", "energy_above_hull_meV_per_atom": 80, "magnetic_order": "none"}, "notes_on_the_results": {"notes": ["By Löwdin's projections, Al's p orbital along the axis of Vzz holds 0.89 electrons, and the two across it 0.66 each on average. These counts move charge from anions to cations, so they compare only between sites with like neighbours, and to about 0.03 electron. In our tests such counts followed large changes of a gradient, but not always those of about 10%.", "At Ca and Ge, a coarser mesh of k-points may change the gradient by up to a quarter, or by 0.04 × 10²¹ V/m² where it is small.", "The remaining notes are on the crystal's structure and ground state.", "Another structure of this formula, one from Alexandria in space group C2/m, lies 30 meV per atom below the crystal."]}, "run_times": {"this_property": ["r²SCAN single point with electric field gradients, 2 runs (10 atoms): 7 s (1,764 k-points) and 7 s (882 k-points) on 16 vCPUs.", "r²SCAN single point (10 atoms, 384 k-points): 28 s on 4 vCPUs (Intel Xeon).", "Together these used 5.6 vCPU-minutes."]}}